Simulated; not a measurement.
{"formula": "C8H13NO3S", "space_group": "P2_1", "property": "refractive index and optical absorption", "method": {"name": "r²SCAN+rVV10 by independent particles, moved to HSE06's gap, without excitons, local fields, phonons or spin–orbit coupling", "program": "dft", "known_error": "In our tests on three crystals of molecules or rare-gas atoms the refractive index was 6 to 9% too high, partly because their relaxed cells are denser than the measured ones."}, "notes": ["The onsets rest on HSE06's gap, which is too narrow in such crystals, and leave out excitons, which lower a real edge and so take back much of that error, or reverse it. In our two tests, that gap lay 0.3 and 0.4 eV above the measured edge of absorption.", "The remaining notes are on the crystal's structure and ground state.", "In a crystal of molecules, the gap in r²SCAN+rVV10 was typically 35 to 45% narrower than by G₀W₀ in our tests."], "structure": {"cell": {"a": 6.084, "b": 8.856, "c": 7.946, "beta": 93.56}, "sites": [["C", "2a", 0.0365, 0, 0.2017], ["C", "2a", 0.035, 0.3698, 0.9196], ["C", "2a", 0.0976, 0.6282, 0.535], ["C", "2a", 0.1587, 0.5404, 0.6953], ["C", "2a", 0.2861, 0.3533, 0.9258], ["C", "2a", 0.3406, 0.6132, 0.8096], ["C", "2a", 0.3554, 0.2973, 0.7551], ["C", "2a", 0.3911, 0.5081, 0.9628], ["H", "2a", 0.0157, 0.8918, 0.9532], ["H", "2a", 0.0424, 0.7638, 0.1236], ["H", "2a", 0.0614, 0.0918, 0.5222], ["H", "2a", 0.0831, 0.1008, 0.1332], ["H", "2a", 0.1034, 0.7496, 0.5512], ["H", "2a", 0.1769, 0.9679, 0.2862], ["H", "2a", 0.2859, 0.7248, 0.8483], ["H", "2a", 0.3056, 0.1802, 0.7314], ["H", "2a", 0.3411, 0.2725, 0.0228], ["H", "2a", 0.3243, 0.5544, 0.0765], ["H", "2a", 0.4311, 0.9959, 0.0109], ["H", "2a", 0.4861, 0.6308, 0.7383], ["H", "2a", 0.4655, 0.8039, 0.2518], ["O", "2a", 0.2465, 0.3273, 0.3192], ["O", "2a", 0.268, 0.5919, 0.4194], ["O", "2a", 0.4123, 0.9252, 0.544], ["N", "2a", 0.2421, 0.396, 0.6271], ["S", "2a", 0.3508, 0.4233, 0.446]], "relaxed_in": "r²SCAN+rVV10", "starting_structure": "a measured one from the Crystallography Open Database"}, "values": {"refractive_index_at_long_wavelengths": 1.62, "electronic_permittivity": 2.63, "refractive_index_at_589_nm": 1.63, "refractive_index_at_589_nm_by_polarisation": {"along b": 1.63, "at 42° from c": 1.63, "at 38° from a": 1.64}, "birefringence_at_long_wavelengths": 0.018, "birefringence_at_589_nm": 0.019, "abbe_number": 73, "onset_of_direct_absorption_at_1_per_μm_eV": 6.85, "onset_above_band_gap_eV": 0.32, "onset_of_direct_absorption_at_10_per_μm_eV": 8.45, "direct_absorption_at_589_nm_per_μm": 0, "efficiency_of_an_ideal_solar_cell_0.5_μm_thick_by_direct_absorption_percent": 0.0}, "ground_state": {"method": "r²SCAN+rVV10", "program": "dft", "energy_above_hull_meV_per_atom": 196, "magnetic_order": "none"}, "notes_on_the_results": {"notes": ["Every transition is moved up by 1.17 eV, which makes the least direct gap 6.63 eV, as in HSE06. The band gap in HSE06 is 6.53 eV, and without phonons nothing is absorbed between the two.", "The transition across r²SCAN+rVV10's least direct gap, at Γ, is weak: its Kane energy 2|p|²/m is 0.03 eV, as a mean over polarisations. That is summed over the 2 transitions within about 0.03 eV of the lowest. The first transition at that point whose mean Kane energy is 1 eV or more lies 2.24 eV higher.", "Some polarisation reaches 1 per μm at 6.80 eV, and at 6.96 eV all of them do, a spread of 0.16 eV. The first polarisation lies at 40° from c and the last at 39° from a, 87° apart.", "The remaining notes are on the crystal's structure and ground state.", "Its volume ends 5% smaller than in the measured structure from which it began. The calculation leaves out thermal and zero-point expansion."]}, "run_times": {"this_property": ["HSE06 single point with band energies (52 atoms, 16 k-points, bands at 4 k-points): 43 s on 16 vCPUs (Intel Xeon).", "r²SCAN+rVV10 single point with independent-particle optics (52 atoms, 40 k-points, 187 bands, k·p interpolation between the k-points): 47 s on 16 vCPUs (AMD EPYC).", "r²SCAN+rVV10 single point with independent-particle optics (52 atoms, 40 k-points, 1 k-point for the optics, 79 empty bands): 32 s on 16 vCPUs (AMD EPYC).", "Together these used 33 vCPU-minutes."]}}